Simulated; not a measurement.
{"formula": "TlMg4Mn6O15", "space_group": "R32", "property": "electric field gradients and quadrupole couplings", "method": {"name": "r²SCAN+U (U = 1.7 eV on Mn)", "program": "dft", "known_error": "In our tests on 74 crystals, none a known magnet or with a U, 83 quadrupole couplings lay typically 10% from the measured ones, but small ones can be far off, and in four salts with nearly degenerate d orbitals Fe's Mössbauer splittings were mostly 1.6 to 3 times too large."}, "notes": ["The gradients are for atoms at rest. Vzz is the tensor's principal value of largest size. A coupling is the size of eQVzz/h, for the isotope's tabulated quadrupole moment Q (Stone, IAEA, INDC(NDS)-0833, 2021). A site's number counts its element's sites in the structure's order.", "Spin–orbit coupling is left out, which can move the gradients at and beside Tl. In our tests it moved some heavy elements' by next to nothing, and Bi's in Bi₂Se₃ by over half.", "We haven't compared a gradient at Tl with measurement, so the known error doesn't cover it.", "The gradients are those of the magnetic state, whose order, uneven filling of the orbitals or slight distortion can give a site a gradient or an asymmetry that the structure's symmetry forbids. Where it makes a site's atoms differ, the largest is given. An NQR line leaves out the hyperfine field of that order, which would split it.", "The remaining notes are on the crystal's structure and ground state.", "In our tests on oxides, the gap in r²SCAN with a U missed measured ones by 0.5 eV on average, and was about as often too wide as too narrow.", "r²SCAN+U can choose the wrong magnetic order, or give one to a crystal that really has none."], "caution": "Some of these results are doubtful; see the notes after them.", "structure": {"cell": {"a": 11.757, "c": 7.166}, "sites": [["Tl", "3a", 0, 0, 0], ["Mg", "3b", 0, 0, 0.5], ["Mg", "9e", 0.5013, 0, 0.5], ["Mn", "9e", 0.2526, 0, 0.5], ["Mn", "9e", 0.751, 0, 0.5], ["O", "9d", 0.2669, 0, 0], ["O", "9d", 0.4826, 0, 0], ["O", "9d", 0.7292, 0, 0], ["O", "18f", 0.0883, 0.1808, 0.6393]], "relaxed_in": "r²SCAN+U (U = 1.7 eV on Mn)", "starting_structure": "a guess, made by putting other elements into another crystal's structure, and relaxing or resizing it with learned potentials"}, "values": {"sites": {"Tl": {"Vzz_1e21_V_per_m2": 0.43, "asymmetry": 0.0}, "Mg1": {"Vzz_1e21_V_per_m2": 1.08, "asymmetry": 0.0, "isotope": "25Mg", "quadrupole_coupling_size_MHz": 5.22, "highest_NQR_line_MHz": 1.57}, "Mg2": {"Vzz_1e21_V_per_m2": 0.96, "asymmetry": 0.05, "isotope": "25Mg", "quadrupole_coupling_size_MHz": 4.62, "highest_NQR_line_MHz": 1.38}, "Mn1": {"Vzz_1e21_V_per_m2": 0.45, "asymmetry": 0.26, "Vzz_axis": "at 66° to its shortest bond (to O)", "isotope": "55Mn", "quadrupole_coupling_size_MHz": 3.57, "highest_NQR_line_MHz": 1.06}, "Mn2": {"Vzz_1e21_V_per_m2": 2.21, "asymmetry": 0.02, "Vzz_axis": "at 83° to its shortest bond (to O)", "isotope": "55Mn", "quadrupole_coupling_size_MHz": 17.7, "highest_NQR_line_MHz": 5.3}, "O1": {"Vzz_1e21_V_per_m2": -5.28, "asymmetry": 0.57, "isotope": "17O", "quadrupole_coupling_size_MHz": 3.27, "highest_NQR_line_MHz": 0.928}, "O2": {"Vzz_1e21_V_per_m2": -10.2, "asymmetry": 0.1, "isotope": "17O", "quadrupole_coupling_size_MHz": 6.33, "highest_NQR_line_MHz": 1.9}, "O3": {"Vzz_1e21_V_per_m2": -4.75, "asymmetry": 0.58, "isotope": "17O", "quadrupole_coupling_size_MHz": 2.94, "highest_NQR_line_MHz": 0.833}, "O4": {"Vzz_1e21_V_per_m2": -5.02, "asymmetry": 0.85, "isotope": "17O", "quadrupole_coupling_size_MHz": 3.11, "highest_NQR_line_MHz": 0.842}}}, "ground_state": {"method": "r²SCAN+U", "program": "dft", "energy_above_hull_meV_per_atom": 0, "magnetic_order": "ferromagnetic"}, "notes_on_the_results": {"notes": ["By Löwdin's projections, Mn1's d orbitals hold 5.00 electrons, and dxy + dx²−y² − (dxz + dyz)/2 − dz² is −0.03, with z along the axis of Vzz; Mn2's d orbitals hold 5.06 electrons, and dxy + dx²−y² − (dxz + dyz)/2 − dz² is −0.31, with z along the axis of Vzz. These counts move charge from anions to cations, so they compare only between sites with like neighbours, and to about 0.03 electron. A positive imbalance makes Vzz more positive, but uneven p orbitals, which aren't counted, often outweigh it.", "Where the asymmetry is near 1, Vzz's sign and axis say little.", "The remaining notes are on the crystal's structure and ground state.", "The electrons with a U may settle in several states, and this is the lowest that a search found in this cell."]}, "run_times": {"this_property": ["r²SCAN+U single point with electric field gradients (26 atoms, 160 k-points, spin-polarised): 76 s on 16 vCPUs (Intel Xeon).", "r²SCAN+U single point (26 atoms, 160 k-points, spin-polarised): 1.8 min on 16 vCPUs (Intel Xeon).", "Together these used 48 vCPU-minutes."]}}